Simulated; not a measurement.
{"formula": "Rb2La2PaS6", "space_group": "C2/m", "property": "relaxed structure and formation energy", "method": {"name": "r²SCAN+rVV10", "program": "dft", "known_error": "On compounds of Pa to Cm in our tests, with or without rVV10, it missed over 50 measured formation enthalpies by 0.07 to 0.08 eV per atom and 147 volumes by 2.2% on average. Its competing phases and elements may have used any of our builds. Put on one zero, their energies agreed within 0.13 meV per atom in nine of ten, but about one magnetic run in fifty ended in another state."}, "notes": ["A learned potential took the relaxation's first steps, and DFT finished it. No distortion of lower symmetry was looked for, except any that an order of spins or orbitals brings, so the crystal may be unstable against one.", "The values with spin–orbit coupling rest on a further run, with no atom moved and the spins started along c. All the others leave it out. With Pa to Cm we haven't tested the coupling's effect on the formation energy against measurement, and it can differ much between functionals and between programs.", "The hull is built from a list of measured and predicted phases of these elements, in the same method. Most of those were relaxed by a learned potential and then loosely by DFT, which in a few left the potential's cell as it was.", "In our tests the cohesive energies of Th to Cm missed by up to 1 eV per atom.", "A label such as S1 counts that element's sites, in the structure's order.", "The formation energy is relative to bcc Rb, double hcp La, tetragonal Pa and orthorhombic S₈.", "Our list of phases has no other structure of this formula, so none was compared.", "Few compounds of Pa have been made, so a missing competing phase is likelier than usual.", "A partly filled 5f shell has several states in r²SCAN, and a calculation can end in one that is up to 0.1 eV per atom above the lowest, with another gap and another ranking of the magnetic orders.", "The moments on protactinium are the spins alone, without the orbital moment, which opposes the spin and is usually as large or larger. The real moments on protactinium, and their order, may be quite different, or they may vanish.", "Protactinium has no stable isotope, so this crystal is radioactive.", "With spin–orbit coupling a gap in r²SCAN+rVV10 is usually too narrow, so it needn't be nearer the real one than the gap without.", "r²SCAN+rVV10 can choose the wrong magnetic order, or give one to a crystal that really has none."], "caution": "Some of these results are doubtful; see the notes after them.", "values": {"formation_energy_eV_per_atom": -2.096, "energy_above_hull_meV_per_atom": 42, "cohesive_energy_eV_per_atom": 5.32, "band_gap_eV": 0.77, "gap_is_direct": false, "least_direct_gap_eV": 0.8, "density_g_per_cm3": 4.09, "volume_Å3_per_atom": 32.22, "magnetic_order": "ferromagnetic", "kind_of_order_is_decided_in_this_method": false, "net_moment_μB_per_formula_unit": 1.0, "formation_energy_with_spin_orbit_eV_per_atom": -2.096, "band_gap_with_spin_orbit_eV": 0.64, "dimensions_of_bonding": 3, "is_polar": false, "nearest_neighbours_Å": {"Pa–S": 2.74, "La–S": 2.88, "Rb–S": 3.36}, "neighbours": {"Rb": "6 S (4 at 3.36 and 2 at 3.43 Å) [RbS₆ octahedron, angles 73 to 104°]", "La": "6 S (2 at 2.88, 2 at 2.90 and 2 at 2.91 Å) [LaS₆ octahedron, angles 81 to 97°]", "Pa": "6 S (2 at 2.74 and 4 at 2.76 Å) [PaS₆ octahedron, angles 86 to 94°]", "S1": "1 Pa at 2.74 Å, 2 La at 2.90 Å and 2 Rb at 3.36 Å", "S2": "1 Pa at 2.76 Å, 2 La at 2.88 and 2.91 Å and 2 Rb at 3.36 and 3.43 Å"}, "lowest_mixture_of_other_formulas": [{"formula": "La2PaS5", "space_group": "Pnma", "share_of_atoms": 0.364, "formation_energy_eV_per_atom": -2.365, "structure_is_by_analogy": true}, {"formula": "RbLaS2", "space_group": "R-3m", "share_of_atoms": 0.364, "formation_energy_eV_per_atom": -2.191, "structure_is_from": "the Materials Project"}, {"formula": "Rb2PaS3", "space_group": "C2/m", "share_of_atoms": 0.273, "formation_energy_eV_per_atom": -1.767, "structure_is_from": "Alexandria"}], "energy_above_that_mixture_meV_per_atom": 42}, "structure": {"cell": {"a": 7.33, "b": 12.583, "c": 8.069, "beta": 107.76}, "sites": [["Rb", "4g", 0, 0.17, 0], ["La", "4h", 0, 0.3345, 0.5], ["Pa", "2c", 0, 0, 0.5], ["S", "4i", 0.2489, 0, 0.3069], ["S", "8j", 0.2228, 0.1606, 0.6924]], "relaxed_in": "r²SCAN+rVV10", "before_relaxation": {"source": "a calculated one from the Alexandria database", "space_group": "C2/m", "cell": {"a": 7.36, "b": 12.619, "c": 8.202, "beta": 107.39}, "sites": [["Rb", "4g", 0, 0.1689, 0], ["La", "4h", 0, 0.3345, 0.5], ["Pa", "2c", 0, 0, 0.5], ["S", "4i", 0.249, 0, 0.3113], ["S", "8j", 0.22, 0.16, 0.688]]}}, "notes_on_the_results": {"notes": ["Through its 6 S, La shares edges with 3 La and 3 Pa. Through its 6 S, Pa shares edges with 6 La. That count leaves out Rb.", "The magnetic order is undecided, since the lowest states are too close to rank with confidence.", "The band gap is indirect, from Γ to the zone-boundary point k = (0, 1, 0). Both edges of the gap belong to the majority spin. The least direct gap within one spin lies at the zone-boundary point k = (0, 1, 0). r²SCAN puts the filled 5f levels of protactinium too high and the empty ones too low, so the real gap may be much wider than r²SCAN's. Here k is in the reciprocal axes of the conventional cell."]}, "run_times": {"relaxation_and_ground_state": ["The learned potential PET-MAD, first guess at the structure, which DFT may not use (11 atoms): 14 s on 4 vCPUs (Intel Xeon).", "r²SCAN+rVV10 single point, 2 runs (11 atoms): 12 s (63 k-points, light settings) and 39 s (24 k-points, spin-polarised) on 4 vCPUs (Intel Xeon).", "r²SCAN+rVV10 single point, 11 runs (spin-polarised): from 8 s (11 atoms, 4×4×4 k-mesh, light settings) to 24 s (11 atoms, 5×5×5 k-mesh) on 16 vCPUs (Intel Xeon), summing to 2.9 min.", "r²SCAN+rVV10 relaxation (11 atoms, 63 k-points, spin-polarised, 5 steps): 15 s on 16 vCPUs (Intel Xeon).", "r²SCAN+rVV10 single point with band energies, 3 runs (11 atoms, spin-polarised): from 10 s (32 k-points, bands at 13 k-points) to 26 s (108 k-points, bands at 137 k-points) on 16 vCPUs (Intel Xeon), summing to 61 s.", "r²SCAN+rVV10+SOC single point with band energies, 2 runs (11 atoms, 32 k-points): 30 s (bands at 13 k-points) and 51 s (with a search for the band edges over many further k-points) on 16 vCPUs (Intel Xeon).", "Together these used 93 vCPU-minutes."]}}